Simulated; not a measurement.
{"formula": "Li2CdZrSe4", "space_group": "P2/m", "property": "spin–orbit splittings at the band edges", "method": {"name": "r²SCAN with spin–orbit coupling", "program": "dft", "known_error": "In our tests on 11 semiconductors with no atom heavier than tellurium, r²SCAN's split-off energies were typically 5% under the measured ones (in Carrier and Wei, arXiv:cond-mat/0403409), while its gaps are usually too narrow, and its spin splittings have had only one test against measurement (Sakano et al., arXiv:1205.3005)."}, "notes": ["The bands, and so the gap, were made self-consistent with spin–orbit coupling, with no atom moved.", "The crystal has an inversion, which with time reversal keeps every level twofold, so no band's spins are split.", "Coordinates of k are in the reciprocal axes of the conventional cell."], "structure": {"cell": {"a": 6.82, "b": 3.901, "c": 6.879, "beta": 110.07}, "sites": [["Li", "1a", 0, 0, 0], ["Li", "1f", 0, 0.5, 0.5], ["Cd", "1e", 0.5, 0.5, 0], ["Zr", "1g", 0.5, 0, 0.5], ["Se", "2m", 0.2601, 0, 0.7422], ["Se", "2n", 0.2494, 0.5, 0.2676]], "relaxed_in": "r²SCAN", "starting_structure": "a calculated one from the Alexandria database"}, "values": {"r²SCAN_gap_without_the_coupling_eV": 0.73, "r²SCAN_gap_with_the_coupling_eV": 0.7, "valence_top_at": "zone-boundary point k = (0, 0, 0.5)", "conduction_bottom_at": "Γ", "valence_spin_splitting_meV": 0, "valence_spin_splitting_coefficient_α_eV_Å": 0, "conduction_spin_splitting_meV": 0, "conduction_spin_splitting_coefficient_α_eV_Å": 0}, "ground_state": {"method": "r²SCAN", "program": "dft", "energy_above_hull_meV_per_atom": 59, "magnetic_order": "none"}, "notes_on_the_results": {"notes": ["Without the coupling, neither edge is a threefold level that lies clear of the other bands, so no split-off energy is given.", "The remaining notes are on the crystal's structure and ground state.", "At its size, the gap in r²SCAN is typically 20 to 40% too narrow, by our tests, and can be under half the real one."]}, "run_times": {"this_property": ["r²SCAN+SOC single point with band energies (8 atoms, 96 k-points, with a search for the band edges over many further k-points): 12 s on 16 vCPUs (Intel Xeon)."]}}